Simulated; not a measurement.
{"material": "amorphous SiO₂/largely crystalline HfO₂ with an oxide layer of 50% Mg and 50% Th", "family": "dipole layers between amorphous silica and largely crystalline hafnia", "design": {"dopant": "Th", "codopant": "Mg", "share": 50}, "added_cations_1e14_per_cm2": {"Mg": 3.63, "Th": 3.63}, "method": "Learned potentials made this structure. NEP89 quenched the two films, and PET-MAD relaxed them, and then, with every mass set to 25 u, melted the middle of the stack at 5000 K, held it at 3200 K for 4.5 ps, cooled it to 1400 K in 9 ps and then to 100 K, and relaxed it. r²SCAN at 500 eV (PAW, Γ point, dipole correction) then relaxed it for up to 12 steps, towards 0.12 eV/Å. Atoms tagged 0 stayed where the potentials put them, and those tagged 2 moved as one body. The undoped stacks' and crystalline oxides' values were calculated beforehand in the DFT code, with the same PAW files. A threshold shift is the vacuum step of a blank, which is the same stack with a layer of HfO₂, less this stack's.", "check_against_measurements": "This method missed its check: for six elements, differences between mean shifts were 0.32 V off, where 0.25 was allowed and predicting no change gives 0.44. That supports a large change's direction, and not its size. The other quantities are unchecked. No measured shift was compared for Th.", "limits": "There is no silicon channel, gate metal or fixed charge, and the layer was put at the interface by hand. The potentials have no explicit long-range electrostatics. PET-MAD's energies favour large dipoles more than r²SCAN's do, so it probably exaggerates differences between layers. The slab's free faces can set its gap. The melt's height is fixed by an assumed volume for each oxide, which the added thickness mostly repeats.", "note": "This is one small glass. Its step scatters from glass to glass by 0.6 to 1.2 V, depending on the layer, so only the mean of many is a prediction. A state's shares are as the DFT code divides it among the atoms, and another division would give other shares.", "zero_of_the_shifts": "The blank only adds HfO₂ to HfO₂, which should shift nothing, yet its vacuum step lies 0.26 ± 0.05 V from that of the stack with no layer, for an unknown cause. So the zero of these shifts is unsure by about that much, and those from the blank were mostly more negative than the measured ones.", "threshold_shift_of_all_cells_V": {"mean": -0.279, "standard_error": 0.066, "cells": 128, "mean_from_the_stack_with_no_layer": -0.014}, "r2SCAN": {"vacuum_step_hafnia_less_silica_eV": -1.333, "slab_gap_eV": 4.234, "highest_filled_state_shares": {"Si": 0.01, "O": 0.94, "Hf": 0.01, "Th": 0.03, "Mg": 0.01}, "lowest_empty_state_shares": {"Si": 0.0, "O": 0.4, "Hf": 0.6, "Th": 0.0, "Mg": 0.0}, "threshold_shift_V": -0.688, "largest_force_left_eV_per_angstrom": 0.114, "dopants": {"Mg": {"effective_coordination_number": 4.45, "oxygen_bond_angstrom": 2.041, "share_of_its_oxygens_on_Si": 0.41, "share_of_its_oxygens_on_Hf": 0.71}, "Th": {"effective_coordination_number": 5.48, "oxygen_bond_angstrom": 2.322, "share_of_its_oxygens_on_Si": 0.61, "share_of_its_oxygens_on_Hf": 0.44}}, "Si_O_Si_bridges": 40, "oxygens_on_one_Si": 16, "O_O_bonds": 0}, "structure_from_the_learned_potentials": {"cell_angstrom": [10.5, 10.5, 29.0], "elements": "Si O O Si O O Si O O O O O O O O O O O Si Si O Si O O O O Si Si O O Si O O Si Si O Si O Si Si O O O O Si Si O O O O O O O Si Si O O O Si Si Si O O Si O O O Si O O O Si O Hf Hf O Hf O O O Hf O O Hf O O O O O O Hf Hf Hf O O O O Hf O Hf Hf O O Hf Hf O O Hf O Hf Hf O Hf O Hf O Hf O O O O O Hf O O Hf O O O Hf O O O O O O O O O O O Hf O Hf O O O Th Mg O Th Mg O O O O O Mg O O Th Mg O Th", "tags": "11011001011100100110111101100100010001010000011110010010001101101000101011122212211221222112121122221112122112222112111122112212112121122122111211111111111111111111", "positions_angstrom": [[5.578, 9.211, 10.605], [3.186, 6.514, 9.995], [6.627, 9.704, 5.509], [8.539, 8.82, 13.276], [7.945, 2.032, 11.577], [6.718, 4.893, 7.703], [4.509, 2.993, 8.416], [5.834, 2.94, 9.341], [7.6, 8.615, 7.801], [2.328, 2.877, 10.732], [4.594, 4.451, 13.313], [9.112, 9.322, 9.943], [5.556, 5.339, 5.366], [1.045, 4.351, 6.026], [4.17, 9.634, 9.894], [8.348, 3.036, 8.366], [1.243, 9.675, 5.64], [7.507, 4.743, 10.226], [9.266, 2.798, 12.155], [0.204, 8.68, 6.416], [5.166, 8.783, 12.073], [9.969, 0.63, 14.522], [3.138, 1.926, 13.491], [9.105, 4.356, 12.636], [4.457, 6.346, 7.485], [8.966, 0.792, 15.81], [4.225, 8.675, 13.371], [7.862, 9.688, 6.586], [9.864, 2.401, 6.329], [10.268, 2.78, 10.868], [4.021, 10.445, 8.525], [7.293, 3.114, 5.918], [2.915, 6.08, 5.392], [0.992, 3.438, 10.024], [3.371, 5.82, 8.548], [4.822, 3.277, 6.836], [7.117, 3.914, 8.946], [8.888, 7.4, 12.528], [1.555, 5.878, 6.282], [7.01, 0.739, 11.772], [3.652, 4.265, 8.965], [3.831, 10.454, 5.405], [1.917, 5.953, 7.863], [3.85, 1.557, 8.615], [6.113, 4.17, 6.364], [1.784, 6.344, 10.872], [6.542, 7.998, 10.065], [7.662, 8.314, 14.554], [7.714, 10.015, 12.552], [1.891, 1.73, 6.258], [5.171, 9.845, 7.544], [0.86, 5.081, 10.287], [8.015, 0.734, 7.074], [0.844, 2.901, 6.762], [5.708, 4.392, 14.536], [9.223, 9.119, 5.908], [2.683, 10.059, 7.69], [0.941, 3.118, 8.376], [10.304, 8.274, 9.451], [7.94, 8.304, 9.327], [2.395, 0.167, 6.203], [2.091, 6.102, 12.408], [6.65, 5.736, 14.488], [8.362, 2.306, 6.895], [0.921, 7.704, 10.44], [4.749, 7.971, 5.486], [0.517, 7.113, 6.024], [4.431, 6.442, 5.871], [9.086, 7.063, 9.363], [0.293, 8.938, 8.023], [9.85, 9.654, 13.834], [5.069, 9.499, 5.945], [10.25, 9.246, 17.866], [9.356, 3.829, 18.046], [8.994, 0.491, 18.061], [3.702, 9.26, 21.815], [4.819, 7.512, 22.104], [6.184, 0.509, 23.576], [2.115, 7.727, 19.282], [3.7, 5.766, 21.816], [4.817, 0.511, 22.101], [2.34, 3.944, 16.238], [10.21, 7.517, 19.979], [7.483, 9.254, 23.205], [3.702, 2.263, 21.814], [4.741, 4.637, 15.823], [8.952, 5.758, 21.816], [6.228, 2.255, 21.618], [8.627, 0.505, 23.626], [2.782, 5.406, 18.68], [0.995, 5.86, 19.505], [2.234, 9.259, 23.208], [3.851, 4.032, 17.606], [3.378, 4.013, 23.628], [0.989, 0.835, 15.065], [3.155, 0.786, 16.424], [8.627, 4.003, 23.625], [4.817, 4.014, 22.102], [8.632, 7.507, 23.632], [7.479, 2.254, 23.202], [6.511, 2.359, 19.418], [3.509, 7.204, 16.375], [10.177, 0.469, 19.918], [2.232, 2.261, 23.204], [3.792, 7.314, 18.324], [0.936, 4.012, 23.578], [8.954, 9.254, 21.815], [0.899, 9.32, 19.551], [5.289, 5.903, 17.94], [10.071, 7.506, 22.107], [10.067, 4.006, 22.102], [0.983, 9.25, 21.624], [7.482, 5.756, 23.205], [5.107, 0.56, 19.932], [6.367, 9.3, 19.431], [3.383, 7.514, 23.634], [3.85, 0.782, 18.272], [2.712, 2.526, 18.463], [4.762, 9.595, 14.645], [2.292, 0.156, 19.311], [6.23, 9.253, 21.62], [6.19, 7.507, 23.578], [6.382, 5.712, 19.583], [5.174, 4.01, 19.957], [6.186, 4.01, 23.576], [2.231, 5.762, 23.208], [0.566, 6.248, 14.959], [0.978, 2.255, 21.62], [7.528, 7.439, 19.499], [2.924, 0.319, 14.501], [6.23, 5.757, 21.62], [5.046, 7.498, 20.015], [0.98, 5.755, 21.622], [0.104, 4.007, 19.843], [4.418, 7.174, 13.93], [3.378, 0.513, 23.626], [8.951, 2.254, 21.812], [9.679, 1.876, 13.469], [0.94, 7.506, 23.583], [0.936, 0.511, 23.577], [7.899, 2.26, 17.78], [8.952, 7.629, 18.103], [7.968, 6.736, 16.66], [10.068, 0.505, 22.102], [9.077, 4.016, 16.075], [5.205, 2.35, 17.88], [10.493, 2.113, 17.858], [4.211, 2.83, 11.866], [1.565, 2.16, 16.599], [7.555, 0.537, 19.567], [2.668, 5.724, 14.653], [1.117, 2.076, 19.607], [6.583, 3.078, 14.562], [2.733, 9.265, 13.214], [5.602, 1.237, 12.363], [7.731, 4.214, 19.3], [6.534, 0.015, 10.366], [7.896, 2.446, 15.734], [4.838, 9.193, 18.012], [7.667, 9.31, 17.771], [9.011, 5.813, 14.621], [8.803, 5.791, 11.139], [10.128, 5.822, 18.018], [5.926, 7.631, 15.724]]}, "structure_after_r2SCAN": {"cell_angstrom": [10.5, 10.5, 29.0], "elements": "Si O O Si O O Si O O O O O O O O O O O Si Si O Si O O O O Si Si O O Si O O Si Si O Si O Si Si O O O O Si Si O O O O O O O Si Si O O O Si Si Si O O Si O O O Si O O O Si O Hf Hf O Hf O O O Hf O O Hf O O O O O O Hf Hf Hf O O O O Hf O Hf Hf O O Hf Hf O O Hf O Hf Hf O Hf O Hf O Hf O O O O O Hf O O Hf O O O Hf O O O O O O O O O O O Hf O Hf O O O Th Mg O Th Mg O O O O O Mg O O Th Mg O Th", "tags": "11011001011100100110111101100100010001010000011110010010001101101000101011122212211221222112121122221112122112222112111122112212112121122122111211111111111111111111", "positions_angstrom": [[5.592, 9.246, 10.579], [3.195, 6.525, 9.99], [6.627, 9.704, 5.509], [8.518, 8.947, 13.197], [7.872, 2.144, 11.514], [6.718, 4.893, 7.703], [4.509, 2.993, 8.416], [5.835, 2.943, 9.335], [7.6, 8.615, 7.801], [2.293, 2.883, 10.717], [4.523, 4.616, 13.275], [9.114, 9.354, 9.928], [5.556, 5.339, 5.366], [1.045, 4.351, 6.026], [4.168, 9.614, 9.88], [8.348, 3.036, 8.366], [1.243, 9.675, 5.64], [7.487, 4.771, 10.21], [9.196, 2.909, 12.092], [0.204, 8.68, 6.416], [5.206, 8.888, 12.069], [9.921, 0.762, 14.449], [3.126, 2.053, 13.461], [9.066, 4.469, 12.575], [4.457, 6.346, 7.485], [8.912, 0.944, 15.728], [4.212, 8.81, 13.326], [7.862, 9.688, 6.586], [9.864, 2.401, 6.329], [10.215, 2.843, 10.824], [4.021, 10.445, 8.525], [7.293, 3.114, 5.918], [2.915, 6.08, 5.392], [0.973, 3.462, 10.007], [3.371, 5.82, 8.548], [4.822, 3.277, 6.836], [7.117, 3.914, 8.946], [8.866, 7.54, 12.427], [1.555, 5.878, 6.282], [6.958, 0.83, 11.676], [3.652, 4.265, 8.965], [3.831, 10.454, 5.405], [1.917, 5.953, 7.863], [3.85, 1.557, 8.615], [6.113, 4.17, 6.364], [1.77, 6.364, 10.827], [6.554, 8.014, 10.081], [7.672, 8.405, 14.477], [7.681, 10.148, 12.502], [1.891, 1.73, 6.258], [5.171, 9.845, 7.544], [0.866, 5.108, 10.23], [8.015, 0.734, 7.074], [0.844, 2.901, 6.762], [5.646, 4.544, 14.476], [9.223, 9.119, 5.908], [2.683, 10.059, 7.69], [0.941, 3.118, 8.376], [10.298, 8.295, 9.448], [7.942, 8.332, 9.328], [2.395, 0.167, 6.203], [2.035, 6.121, 12.367], [6.63, 5.856, 14.405], [8.362, 2.306, 6.895], [0.93, 7.736, 10.42], [4.749, 7.971, 5.486], [0.517, 7.113, 6.024], [4.431, 6.442, 5.871], [9.085, 7.085, 9.358], [0.293, 8.938, 8.023], [9.822, 9.784, 13.767], [5.069, 9.499, 5.945], [10.199, 9.476, 17.751], [9.311, 4.056, 17.917], [8.94, 0.71, 17.949], [3.658, 9.513, 21.697], [4.776, 7.764, 21.986], [6.141, 0.762, 23.458], [2.033, 7.96, 19.168], [3.657, 6.018, 21.697], [4.773, 0.763, 21.983], [2.309, 4.15, 16.165], [10.145, 7.756, 19.863], [7.439, 9.507, 23.086], [3.658, 2.516, 21.695], [4.728, 4.865, 15.783], [8.909, 6.01, 21.698], [6.185, 2.508, 21.5], [8.583, 0.757, 23.508], [2.746, 5.647, 18.61], [0.94, 6.098, 19.389], [2.19, 9.512, 23.09], [3.806, 4.25, 17.547], [3.334, 4.265, 23.51], [0.942, 0.979, 14.978], [3.116, 0.966, 16.33], [8.583, 4.256, 23.507], [4.773, 4.266, 21.983], [8.588, 7.759, 23.514], [7.436, 2.507, 23.084], [6.463, 2.6, 19.291], [3.408, 7.427, 16.304], [10.123, 0.717, 19.803], [2.188, 2.514, 23.085], [3.718, 7.573, 18.231], [0.892, 4.264, 23.459], [8.91, 9.507, 21.697], [0.836, 9.561, 19.434], [5.266, 6.222, 17.818], [10.027, 7.759, 21.989], [10.023, 4.259, 21.984], [0.939, 9.502, 21.506], [7.438, 6.008, 23.086], [5.06, 0.804, 19.83], [6.316, 9.533, 19.317], [3.34, 7.766, 23.516], [3.811, 0.998, 18.17], [2.669, 2.74, 18.364], [4.732, 9.733, 14.594], [2.239, 0.372, 19.184], [6.186, 9.505, 21.502], [6.146, 7.759, 23.46], [6.336, 5.962, 19.462], [5.114, 4.267, 19.819], [6.142, 4.262, 23.458], [2.188, 6.014, 23.089], [0.508, 6.458, 14.913], [0.935, 2.507, 21.502], [7.488, 7.67, 19.406], [2.872, 0.446, 14.434], [6.186, 6.009, 21.501], [4.992, 7.743, 19.911], [0.936, 6.008, 21.504], [0.05, 4.24, 19.728], [4.396, 7.309, 13.886], [3.334, 0.765, 23.508], [8.908, 2.506, 21.694], [9.604, 2.002, 13.409], [0.896, 7.758, 23.465], [0.892, 0.764, 23.459], [7.854, 2.484, 17.671], [8.907, 7.852, 18.002], [7.921, 6.896, 16.596], [10.024, 0.758, 21.984], [9.037, 4.192, 15.948], [5.16, 2.573, 17.774], [10.45, 2.336, 17.732], [4.189, 2.977, 11.845], [1.537, 2.356, 16.482], [7.498, 0.772, 19.449], [2.593, 5.933, 14.613], [1.059, 2.311, 19.483], [6.459, 3.188, 14.484], [2.723, 9.384, 13.126], [5.521, 1.294, 12.213], [7.67, 4.461, 19.158], [6.546, 0.044, 10.28], [7.854, 2.62, 15.61], [4.786, 9.43, 17.92], [7.615, 9.518, 17.675], [8.961, 5.999, 14.534], [8.735, 5.885, 11.101], [10.092, 6.046, 17.906], [5.896, 7.745, 15.667]]}, "run_times": ["melt and quench of 2 cells with the learned potential PET-MAD, 64 runs (164 atoms): 2,047 to 6,307 s each on 4 vCPUs (AMD EPYC, Intel Xeon).", "r²SCAN relaxation, 128 runs (164 atoms): 174 to 1,179 s each on 16 vCPUs (AMD EPYC, Intel Xeon).", "HSE06 single point, 4 runs (164 atoms): 700 to 747 s each on 16 vCPUs (AMD EPYC)."]}